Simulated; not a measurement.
{"formula": "BaSi7P10", "space_group": "P1", "property": "point defect", "of": {"defect": "Gd on Ba's site"}, "method": {"name": "HSE06 supercell at one k-point, with the atoms held where r²SCAN left them after a search in PBEsol, and corrected for its size, with the 4f electrons of Gd held in the core, as many as Gd³⁺ has", "program": "VASP 6.6.1, with our DFT code for the band gap and the permittivities, and pydefect 0.10.1 for the correction", "known_error": "This sort of defect wasn't checked systematically, but donors' levels deeper than 0.1 eV were 0.3 eV from measured ones on average, and anion vacancies' 0.5 eV; any level at which the 4f shell of Gd gains or loses an electron is missing, and so is any charge that needs one."}, "notes": ["Charges from +1 to −1 were calculated, in a supercell of 54 atoms whose images lie 9.6 Å apart. There, at one mean-value k-point, away from Γ, VASP relaxed eleven defect structures with PBEsol, and then, with r²SCAN, the best at each charge that the defect held. A relaxation stops, often at its first step in the second functional, once it is predicted to gain under 4 meV more in the first or 8 meV in the second, and that gain is counted. One that runs out of steps may have up to 50 meV left. The size correction (after Kumagai and Oba) uses a static permittivity of 13.2 to 14.4 by axis.", "Only the nearest neighbours are listed, so longer bonds may be left out."], "caution": "Some of these results are doubtful; see the notes after them.", "structure": {"cell": {"a": 6.218, "b": 8.157, "c": 8.203, "alpha": 106.8, "beta": 98.75, "gamma": 105.32}, "sites": [["Ba", "1a", -0.002, 0.0011, 0.0004], ["Si", "1a", 0.0407, 0.825, 0.4482], ["Si", "1a", 0.2354, 0.586, 0.0878], ["Si", "1a", 0.4145, 0.2986, 0.7394], ["Si", "1a", 0.4861, 0.6427, 0.5236], ["Si", "1a", 0.5692, 0.0114, 0.3634], ["Si", "1a", 0.6651, 0.3833, 0.1722], ["Si", "1a", 0.9463, 0.4645, 0.6196], ["P", "1a", 0.1008, 0.3566, 0.8182], ["P", "1a", 0.2087, 0.7265, 0.6459], ["P", "1a", 0.2784, 0.092, 0.4575], ["P", "1a", 0.3527, 0.4327, 0.2535], ["P", "1a", 0.4493, 0.8453, 0.0837], ["P", "1a", 0.5436, 0.1678, 0.9136], ["P", "1a", 0.6659, 0.554, 0.7262], ["P", "1a", 0.7554, 0.9069, 0.5576], ["P", "1a", 0.8352, 0.255, 0.3486], ["P", "1a", 0.9178, 0.6393, 0.1659]], "relaxed_in": "r²SCAN", "starting_structure": "a calculated one from the Open Quantum Materials Database"}, "values": {"host_band_gap_eV": 1.38, "stable_charges": [1, 0], "transition_levels": [{"charges": "+1/0", "above_valence_band_eV": null, "below_conduction_band_eV": null}]}, "ground_state": {"method": "r²SCAN", "program": "our DFT code", "energy_above_hull_meV_per_atom": 0, "magnetic_order": "none"}, "notes_on_the_results": {"notes": ["VASP then ran HSE06 on three of the defect's structures and on the perfect cell, with the atoms held. Those are the states that were stable in r²SCAN or might become so, and the hybrid hasn't tested any other charge. The valence-band top is the perfect cell's highest level, moved by r²SCAN's step from its k-point to the true top, and the gap of 1.4 eV is HSE06's by our DFT code.", "A carrier is widely spread in the hybrid. In so small a cell its exchange with itself and the size correction then make its level too deep, so that isn't settled.", "As the Fermi level rises through the gap, the defect's charge goes from +1 to 0. (+1/0) isn't settled, and came out 1.20 eV above the valence-band top and 0.18 eV below the conduction-band bottom. No negative state was found to be stable in the gap (though the crossing (0/−1) lies only 0.09 eV inside the conduction band).", "Counting from the valence-band top, the study from r²SCAN's energies, in the same gap, has (+1/0) at 1.28 eV.", "At a charge of +1, it has 7 P at 2.89 to 3.71 Å, where Ba had 12 P at 3.43 to 3.76 Å (of which 5 P are now 3.79 to 4.20 Å away), and lies 0.8 Å off the site. At a charge of 0, with one unpaired electron and 47% of the atoms' spin on one Gd, it has 7 P at 2.85 to 3.66 Å, where Ba had 12 P at 3.43 to 3.76 Å (of which 5 P are now 3.87 to 4.22 Å away), and lies 0.8 Å off the site.", "At a charge of 0 a carrier has a wide orbital, which in so small a cell gains up to 0.12 eV too much by exchange with itself, so it may be bound that much less.", "The 4f electrons of Gd are held in the core, so any band edge, level or trapping that they would bring is left out. At a charge of −1 the extra electrons spread widely from each of the search's usual starting structures that settled in PBEsol, whose conduction band lies too low. So four distorted starting structures were relaxed again at a k-point where that band lies 0.40 eV higher. None gave a settled structure with those electrons localised in the gap. A DX centre isn't ruled out.", "The remaining notes are on the crystal's structure and ground state.", "At its size, the gap in r²SCAN is typically 20 to 40% too narrow, by our tests, and can be under half the real one."]}, "run_times": {"this_property": ["Our DFT code, r²SCAN single point (18 atoms, 36 k-points): 16 s on 4 vCPUs (AMD EPYC).", "Our DFT code, HSE06 single point with band energies (18 atoms, 45 k-points, bands at 5 k-points): 11 min on 32 vCPUs (AMD EPYC).", "Our DFT code, r²SCAN single point with band energies (18 atoms, 60 k-points, bands at 4 k-points): 9 s on 16 vCPUs (AMD EPYC).", "Our DFT code, r²SCAN DFPT Γ-point phonons, permittivity and Born charges with their ground state (18 atoms, 80 k-points, further k-points of its own for the field's response): 3.5 min on 16 vCPUs (AMD EPYC).", "pydefect, finite-size charge corrections, 14 runs: 2 to 3 s each on 4 vCPUs, summing to 36 s.", "Its runs, timed or not, include those on the perfect crystal, and the semilocal search for the defect's structures."]}}